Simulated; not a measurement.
{"material": "amorphous P₀.₇Sc₀.₃O₂.₂ on GaN", "family": "amorphous insulators on GaN and silicon carbide", "design": {"channel": "GaN", "host": "P", "guest": "Sc", "share": 0.3, "nitrogen": 0}, "what": "one periodic stack of amorphous P₀.₇Sc₀.₃O₂.₂ and GaN(0001), with two interfaces", "formula": "Ga120Sc11H18N120O88P25", "method": "Quenched from the melt with the learned potential PET-MAD, and partly relaxed in r²SCAN with the channel's inner planes held. The barriers use this stack's line-up, HSE06 edges for the channel, and dielectric-dependent PBE0 edges for the vibrating glass. The channel is two mirrored halves, whose backs are capped with hydrogen and face each other across a gap.", "check_against_measurements": {"summary": "Barriers for holes were compared with 18 photoemission values from three groups, mostly of simple oxides on GaN. A change of insulator within one group's values was 0.63 eV off, against 1.03 eV for predicting no change, but among the metal oxides alone it was hardly better than predicting no change. Barriers for electrons failed the same check (1.6 eV off, no better than no change), and oxynitrides, the interface's own dipole and the other properties are unchecked.", "properties": {"barrier for holes": {"bar": "missed, with an error in a change of 0.63 eV, where 0.5 was allowed and predicting no change gives 1.03", "least_change_taken_as_resolved": "0.65 eV"}}, "failed": {"barrier for electrons": "an error in a change of 1.63 eV, against a bar of 0.50 and 1.60 for predicting no change"}}, "known_limit": "Against 12 measured cases on GaN and SiC, ten of this method's conduction edges were within about 0.8 eV, as often high as low. MgO's was about 3 eV too low, and that of an oxide of Al and Ti 1.5 eV too high. So a change in the barrier for electrons between insulators was no better than predicting none.", "caveats": ["By our own rule, a cell is partly crystallised if its cations' strongest Bragg peak is over half a perfect crystal's. Glassy ones have 0.15 to 0.4 of it, and some lie between.", "The hybrid's gaps of these glasses can miss those of real films by about 2 eV either way. Silica's is 9.9 eV against a measured 8.9 (Afanas'ev and Stesmans, 2000), and MgO's barriers on GaN are 2.3 eV for holes and 0.1 for electrons, against a measured 1.2 and 2.8 (Supardan and colleagues, 2019)."], "quench_ps": 13.8, "partly_crystallised": false, "strongest_bragg_peak_of_the_cations": 0.255, "barriers_ev": {"electrons": 4.086, "holes": 1.838}, "r2scan_gap_at_one_k_point_ev": 2.095, "largest_force_left_ev_angstrom": 0.176, "structure_from_learned_potential": {"lattice_angstrom": [[9.567, 5.524, 0.0], [-9.567, 5.524, 0.0], [0.0, 0.0, 49.812]], "sites_fractional": [["Ga", 0.9969, 0.4985, 0.5621], ["Ga", 0.1693, 0.8408, 0.5631], ["Ga", 0.0003, 0.0026, 0.5626], ["Ga", 0.158, 0.3322, 0.5671], ["Ga", 0.3338, 0.6675, 0.5629], ["Ga", 0.3348, 0.167, 0.5612], ["Ga", 0.4939, 0.4932, 0.5612], ["Ga", 0.6727, 0.8307, 0.5653], ["Ga", 0.5005, 0.0026, 0.5632], ["Ga", 0.6619, 0.3317, 0.5643], ["Ga", 0.835, 0.664, 0.5598], ["Ga", 0.831, 0.1655, 0.5643], ["N", 0.1653, 0.669, 0.5514], ["N", 0.3349, 0.0017, 0.5489], ["N", 0.1679, 0.1712, 0.552], ["N", 0.329, 0.4987, 0.5503], ["N", 0.5058, 0.835, 0.5524], ["N", 0.4997, 0.3308, 0.5486], ["N", 0.6632, 0.6628, 0.5505], ["N", 0.831, 0.9984, 0.5508], ["N", 0.6654, 0.1686, 0.5506], ["N", 0.8289, 0.4945, 0.5499], ["N", 0.0023, 0.8344, 0.5488], ["N", 0.9971, 0.3323, 0.5506], ["Ga", 0.1664, 0.6673, 0.5115], ["Ga", 0.3337, 0.0002, 0.5105], ["Ga", 0.1668, 0.1682, 0.5118], ["Ga", 0.3319, 0.4992, 0.5114], ["Ga", 0.5016, 0.8339, 0.512], ["Ga", 0.5006, 0.3328, 0.5103], ["Ga", 0.6656, 0.6666, 0.511], ["Ga", 0.8326, 0.9997, 0.5115], ["Ga", 0.6667, 0.1674, 0.5116], ["Ga", 0.8321, 0.4982, 0.5108], ["Ga", 0.0013, 0.834, 0.5105], ["Ga", 0.0001, 0.3326, 0.5116], ["N", 0.0, 0.5, 0.4983], ["N", 0.1667, 0.8333, 0.4983], ["N", 0.0, 0.0, 0.4983], ["N", 0.1667, 0.3333, 0.4983], ["N", 0.3333, 0.6667, 0.4983], ["N", 0.3333, 0.1667, 0.4983], ["N", 0.5, 0.5, 0.4983], ["N", 0.6667, 0.8333, 0.4983], ["N", 0.5, 0.0, 0.4983], ["N", 0.6667, 0.3333, 0.4983], ["N", 0.8333, 0.6667, 0.4983], ["N", 0.8333, 0.1667, 0.4983], ["Ga", 0.0, 0.5, 0.459], ["Ga", 0.1667, 0.8333, 0.459], ["Ga", 0.0, 0.0, 0.459], ["Ga", 0.1667, 0.3333, 0.459], ["Ga", 0.3333, 0.6667, 0.459], ["Ga", 0.3333, 0.1667, 0.459], ["Ga", 0.5, 0.5, 0.459], ["Ga", 0.6667, 0.8333, 0.459], ["Ga", 0.5, 0.0, 0.459], ["Ga", 0.6667, 0.3333, 0.459], ["Ga", 0.8333, 0.6667, 0.459], ["Ga", 0.8333, 0.1667, 0.459], ["N", 0.1667, 0.6667, 0.4461], ["N", 0.3333, 1.0, 0.4461], ["N", 0.1667, 0.1667, 0.4461], ["N", 0.3333, 0.5, 0.4461], ["N", 0.5, 0.8333, 0.4461], ["N", 0.5, 0.3333, 0.4461], ["N", 0.6667, 0.6667, 0.4461], ["N", 0.8333, 1.0, 0.4461], ["N", 0.6667, 0.1667, 0.4461], ["N", 0.8333, 0.5, 0.4461], ["N", 0.0, 0.8333, 0.4461], ["N", 1.0, 0.3333, 0.4461], ["Ga", 0.1667, 0.6667, 0.4069], ["Ga", 0.3333, 1.0, 0.4069], ["Ga", 0.1667, 0.1667, 0.4069], ["Ga", 0.3333, 0.5, 0.4069], ["Ga", 0.5, 0.8333, 0.4069], ["Ga", 0.5, 0.3333, 0.4069], ["Ga", 0.6667, 0.6667, 0.4069], ["Ga", 0.8333, 1.0, 0.4069], ["Ga", 0.6667, 0.1667, 0.4069], ["Ga", 0.8333, 0.5, 0.4069], ["Ga", 0.0, 0.8333, 0.4069], ["Ga", 1.0, 0.3333, 0.4069], ["N", 0.0, 0.5, 0.394], ["N", 0.1667, 0.8333, 0.394], ["N", 0.0, 0.0, 0.394], ["N", 0.1667, 0.3333, 0.394], ["N", 0.3333, 0.6667, 0.394], ["N", 0.3333, 0.1667, 0.394], ["N", 0.5, 0.5, 0.394], ["N", 0.6667, 0.8333, 0.394], ["N", 0.5, 0.0, 0.394], ["N", 0.6667, 0.3333, 0.394], ["N", 0.8333, 0.6667, 0.394], ["N", 0.8333, 0.1667, 0.394], ["Ga", 0.0, 0.5, 0.3547], ["Ga", 0.1667, 0.8333, 0.3547], ["Ga", 0.0, 0.0, 0.3547], ["Ga", 0.1667, 0.3333, 0.3547], ["Ga", 0.3333, 0.6667, 0.3547], ["Ga", 0.3333, 0.1667, 0.3547], ["Ga", 0.5, 0.5, 0.3547], ["Ga", 0.6667, 0.8333, 0.3547], ["Ga", 0.5, 0.0, 0.3547], ["Ga", 0.6667, 0.3333, 0.3547], ["Ga", 0.8333, 0.6667, 0.3547], ["Ga", 0.8333, 0.1667, 0.3547], ["N", 0.1667, 0.6667, 0.3419], ["N", 0.3333, 1.0, 0.3419], ["N", 0.1667, 0.1667, 0.3419], ["N", 0.3333, 0.5, 0.3419], ["N", 0.5, 0.8333, 0.3419], ["N", 0.5, 0.3333, 0.3419], ["N", 0.6667, 0.6667, 0.3419], ["N", 0.8333, 1.0, 0.3419], ["N", 0.6667, 0.1667, 0.3419], ["N", 0.8333, 0.5, 0.3419], ["N", 0.0, 0.8333, 0.3419], ["N", 1.0, 0.3333, 0.3419], ["H", 0.3333, 1.0, 0.3214], ["H", 0.1667, 0.1667, 0.3214], ["H", 0.3333, 0.5, 0.3214], ["H", 0.5, 0.8333, 0.3214], ["H", 0.6667, 0.6667, 0.3214], ["H", 0.6667, 0.1667, 0.3214], ["H", 0.8333, 0.5, 0.3214], ["H", 0.0, 0.8333, 0.3214], ["H", 1.0, 0.3333, 0.3214], ["Ga", 0.0028, 0.5005, 0.002], ["Ga", 0.163, 0.8275, 0.0013], ["Ga", 0.9951, 0.9963, 0.0018], ["Ga", 0.1709, 0.3335, 0.0025], ["Ga", 0.3313, 0.6617, 0.9977], ["Ga", 0.331, 0.1618, 0.9999], ["Ga", 0.498, 0.4985, 0.0009], ["Ga", 0.6685, 0.842, 0.9996], ["Ga", 0.4905, 0.9957, 0.9969], ["Ga", 0.6653, 0.3301, 0.0064], ["Ga", 0.8367, 0.6677, 0.9989], ["Ga", 0.8321, 0.1679, 0.9984], ["N", 0.1695, 0.6661, 0.0139], ["N", 0.3268, 0.9967, 0.0132], ["N", 0.1651, 0.162, 0.0133], ["N", 0.3358, 0.5005, 0.0143], ["N", 0.4969, 0.8329, 0.0113], ["N", 0.4979, 0.3291, 0.0135], ["N", 0.6684, 0.6693, 0.0104], ["N", 0.8337, 0.0065, 0.0141], ["N", 0.6626, 0.1608, 0.0119], ["N", 0.8314, 0.4982, 0.0135], ["N", 0.9982, 0.8301, 0.0138], ["N", 0.0006, 0.3318, 0.0124], ["Ga", 0.1685, 0.6674, 0.0524], ["Ga", 0.3326, 0.9996, 0.0521], ["Ga", 0.1665, 0.1655, 0.0524], ["Ga", 0.3338, 0.5013, 0.0526], ["Ga", 0.4988, 0.833, 0.0509], ["Ga", 0.4981, 0.3325, 0.053], ["Ga", 0.6675, 0.6678, 0.0513], ["Ga", 0.8335, 0.0012, 0.0525], ["Ga", 0.6659, 0.1633, 0.0521], ["Ga", 0.8344, 0.5014, 0.0529], ["Ga", 0.0003, 0.8329, 0.0525], ["Ga", 0.9997, 0.3325, 0.0521], ["N", 0.0, 0.5, 0.065], ["N", 0.1667, 0.8333, 0.065], ["N", 0.0, 0.0, 0.065], ["N", 0.1667, 0.3333, 0.065], ["N", 0.3333, 0.6667, 0.065], ["N", 0.3333, 0.1667, 0.065], ["N", 0.5, 0.5, 0.065], ["N", 0.6667, 0.8333, 0.065], ["N", 0.5, 0.0, 0.065], ["N", 0.6667, 0.3333, 0.065], ["N", 0.8333, 0.6667, 0.065], ["N", 0.8333, 0.1667, 0.065], ["Ga", 0.0, 0.5, 0.1043], ["Ga", 0.1667, 0.8333, 0.1043], ["Ga", 0.0, 0.0, 0.1043], ["Ga", 0.1667, 0.3333, 0.1043], ["Ga", 0.3333, 0.6667, 0.1043], ["Ga", 0.3333, 0.1667, 0.1043], ["Ga", 0.5, 0.5, 0.1043], ["Ga", 0.6667, 0.8333, 0.1043], ["Ga", 0.5, 0.0, 0.1043], ["Ga", 0.6667, 0.3333, 0.1043], ["Ga", 0.8333, 0.6667, 0.1043], ["Ga", 0.8333, 0.1667, 0.1043], ["N", 0.1667, 0.6667, 0.1171], ["N", 0.3333, 1.0, 0.1171], ["N", 0.1667, 0.1667, 0.1171], ["N", 0.3333, 0.5, 0.1171], ["N", 0.5, 0.8333, 0.1171], ["N", 0.5, 0.3333, 0.1171], ["N", 0.6667, 0.6667, 0.1171], ["N", 0.8333, 1.0, 0.1171], ["N", 0.6667, 0.1667, 0.1171], ["N", 0.8333, 0.5, 0.1171], ["N", 0.0, 0.8333, 0.1171], ["N", 1.0, 0.3333, 0.1171], ["Ga", 0.1667, 0.6667, 0.1564], ["Ga", 0.3333, 1.0, 0.1564], ["Ga", 0.1667, 0.1667, 0.1564], ["Ga", 0.3333, 0.5, 0.1564], ["Ga", 0.5, 0.8333, 0.1564], ["Ga", 0.5, 0.3333, 0.1564], ["Ga", 0.6667, 0.6667, 0.1564], ["Ga", 0.8333, 1.0, 0.1564], ["Ga", 0.6667, 0.1667, 0.1564], ["Ga", 0.8333, 0.5, 0.1564], ["Ga", 0.0, 0.8333, 0.1564], ["Ga", 1.0, 0.3333, 0.1564], ["N", 0.0, 0.5, 0.1693], ["N", 0.1667, 0.8333, 0.1693], ["N", 0.0, 0.0, 0.1693], ["N", 0.1667, 0.3333, 0.1693], ["N", 0.3333, 0.6667, 0.1693], ["N", 0.3333, 0.1667, 0.1693], ["N", 0.5, 0.5, 0.1693], ["N", 0.6667, 0.8333, 0.1693], ["N", 0.5, 0.0, 0.1693], ["N", 0.6667, 0.3333, 0.1693], ["N", 0.8333, 0.6667, 0.1693], ["N", 0.8333, 0.1667, 0.1693], ["Ga", 0.0, 0.5, 0.2086], ["Ga", 0.1667, 0.8333, 0.2086], ["Ga", 0.0, 0.0, 0.2086], ["Ga", 0.1667, 0.3333, 0.2086], ["Ga", 0.3333, 0.6667, 0.2086], ["Ga", 0.3333, 0.1667, 0.2086], ["Ga", 0.5, 0.5, 0.2086], ["Ga", 0.6667, 0.8333, 0.2086], ["Ga", 0.5, 0.0, 0.2086], ["Ga", 0.6667, 0.3333, 0.2086], ["Ga", 0.8333, 0.6667, 0.2086], ["Ga", 0.8333, 0.1667, 0.2086], ["N", 0.1667, 0.6667, 0.2214], ["N", 0.3333, 1.0, 0.2214], ["N", 0.1667, 0.1667, 0.2214], ["N", 0.3333, 0.5, 0.2214], ["N", 0.5, 0.8333, 0.2214], ["N", 0.5, 0.3333, 0.2214], ["N", 0.6667, 0.6667, 0.2214], ["N", 0.8333, 1.0, 0.2214], ["N", 0.6667, 0.1667, 0.2214], ["N", 0.8333, 0.5, 0.2214], ["N", 0.0, 0.8333, 0.2214], ["N", 1.0, 0.3333, 0.2214], ["H", 0.3333, 1.0, 0.2419], ["H", 0.1667, 0.1667, 0.2419], ["H", 0.3333, 0.5, 0.2419], ["H", 0.5, 0.8333, 0.2419], ["H", 0.6667, 0.6667, 0.2419], ["H", 0.6667, 0.1667, 0.2419], ["H", 0.8333, 0.5, 0.2419], ["H", 0.0, 0.8333, 0.2419], ["H", 1.0, 0.3333, 0.2419], ["Sc", 0.4625, 0.5057, 0.6686], ["O", 0.4631, 0.3864, 0.7038], ["O", 0.3234, 0.6313, 0.9018], ["O", 0.3978, 0.8511, 0.6924], ["Sc", 0.7143, 0.8295, 0.6533], ["O", 0.0733, 0.4111, 0.722], ["O", 0.4126, 0.249, 0.751], ["O", 0.8305, 0.227, 0.9626], ["O", 0.8706, 0.6496, 0.963], ["O", 0.9068, 0.8136, 0.7346], ["O", 0.4022, 0.1316, 0.88], ["P", 0.8855, 0.1577, 0.6177], ["O", 0.3446, 0.9824, 0.7506], ["O", 0.765, 0.7063, 0.816], ["P", 0.3108, 0.7525, 0.8901], ["O", 0.0346, 0.3507, 0.9294], ["P", 0.5081, 0.8408, 0.6768], ["O", 0.4694, 0.3417, 0.6415], ["P", 0.4866, 0.3288, 0.6122], ["O", 0.6986, 0.0255, 0.783], ["O", 0.7264, 0.814, 0.6026], ["O", 0.2192, 0.1793, 0.8543], ["O", 0.1621, 0.039, 0.7601], ["P", 0.357, 0.2895, 0.723], ["O", 0.7511, 0.9094, 0.7272], ["P", 0.0412, 0.9225, 0.8948], ["O", 0.9368, 0.3038, 0.6346], ["O", 0.5327, 0.72, 0.6847], ["O", 0.1742, 0.6895, 0.874], ["O", 0.935, 0.7704, 0.8915], ["P", 0.056, 0.6796, 0.701], ["O", 0.9, 0.5753, 0.703], ["P", 0.8518, 0.0558, 0.79], ["O", 0.3352, 0.679, 0.6002], ["O", 0.3128, 0.6209, 0.9629], ["P", 0.2032, 0.5246, 0.7079], ["O", 0.1274, 0.7486, 0.7287], ["O", 0.362, 0.1702, 0.6007], ["O", 0.9359, 0.6684, 0.8416], ["P", 0.7044, 0.7546, 0.7927], ["O", 0.3451, 0.0169, 0.6424], ["O", 0.2093, 0.8972, 0.5991], ["O", 0.5343, 0.8596, 0.6471], ["P", 0.8298, 0.9319, 0.9477], ["O", 0.2703, 0.4742, 0.6881], ["O", 0.5214, 0.9654, 0.8188], ["Sc", 0.9764, 0.6223, 0.8802], ["O", 0.871, 0.4105, 0.8799], ["O", 0.8341, 0.8298, 0.6876], ["O", 0.6221, 0.3375, 0.6015], ["P", 0.2695, 0.5478, 0.6179], ["O", 0.9963, 0.7682, 0.7954], ["P", 0.003, 0.6515, 0.9523], ["O", 0.473, 0.444, 0.9655], ["O", 0.3088, 0.8447, 0.9132], ["Sc", 0.2426, 0.5006, 0.9324], ["O", 0.1425, 0.5482, 0.634], ["Sc", 0.0245, 0.2222, 0.7323], ["O", 0.9806, 0.9183, 0.8323], ["P", 0.8671, 0.8124, 0.6083], ["O", 0.3318, 0.0414, 0.8354], ["O", 0.4483, 0.8268, 0.7747], ["O", 0.4715, 0.0118, 0.5994], ["O", 0.9468, 0.9446, 0.9668], ["Sc", 0.0086, 0.1045, 0.852], ["O", 0.2901, 0.1239, 0.715], ["P", 0.3002, 0.0873, 0.7459], ["O", 0.9068, 0.5125, 0.6458], ["O", 0.0006, 0.0506, 0.7129], ["O", 0.3038, 0.6267, 0.7289], ["O", 0.1998, 0.4171, 0.6008], ["P", 0.9333, 0.7722, 0.8228], ["O", 0.2413, 0.3116, 0.7324], ["P", 0.8964, 0.2254, 0.9353], ["O", 0.6901, 0.1658, 0.8664], ["O", 0.0118, 0.5308, 0.966], ["O", 0.141, 0.6064, 0.6913], ["O", 0.9816, 0.0152, 0.8868], ["O", 0.8465, 0.0472, 0.6387], ["O", 0.5781, 0.987, 0.7327], ["O", 0.8869, 0.0976, 0.8186], ["O", 0.4574, 0.4317, 0.5965], ["P", 0.5543, 0.9025, 0.7958], ["O", 0.4341, 0.8488, 0.8721], ["P", 0.2812, 0.0855, 0.86], ["O", 0.8349, 0.9053, 0.7841], ["O", 0.763, 0.1411, 0.5999], ["P", 0.8815, 0.9017, 0.7144], ["O", 0.9061, 0.0899, 0.9353], ["O", 0.3253, 0.3611, 0.9245], ["O", 0.6408, 0.6586, 0.7706], ["P", 0.3447, 0.0053, 0.6134], ["O", 0.7877, 0.8283, 0.9265], ["Sc", 0.3774, 0.828, 0.7345], ["O", 0.7069, 0.9201, 0.9654], ["O", 0.6618, 0.6174, 0.6588], ["P", 0.9793, 0.4602, 0.628], ["P", 0.7047, 0.0179, 0.717], ["O", 0.9519, 0.1565, 0.7701], ["O", 0.1345, 0.7954, 0.9631], ["P", 0.3347, 0.3264, 0.9532], ["Sc", 0.2922, 0.9672, 0.9381], ["O", 0.8524, 0.6768, 0.5967], ["O", 0.2063, 0.3281, 0.9664], ["O", 0.8258, 0.1625, 0.7189], ["O", 0.0681, 0.781, 0.6794], ["O", 0.7932, 0.2083, 0.912], ["O", 0.1228, 0.969, 0.9209], ["O", 0.4409, 0.0109, 0.9636], ["O", 0.37, 0.5504, 0.6381], ["O", 0.1563, 0.9442, 0.8723], ["O", 0.6636, 0.9772, 0.6867], ["O", 0.9565, 0.4719, 0.5984], ["Sc", 0.0521, 0.8264, 0.7582], ["Sc", 0.4927, 0.033, 0.8557], ["O", 0.8859, 0.8111, 0.6385], ["O", 0.9424, 0.2297, 0.8703], ["O", 0.9966, 0.1791, 0.5969], ["O", 0.3234, 0.1835, 0.9612], ["Sc", 0.8558, 0.6494, 0.6666], ["P", 0.8289, 0.2578, 0.88], ["O", 0.0114, 0.6348, 0.9229], ["O", 0.9909, 0.9437, 0.5973], ["O", 0.6065, 0.8005, 0.808]]}, "structure_after_r2scan": {"lattice_angstrom": [[9.567, 5.524, 0.0], [-9.567, 5.524, 0.0], [0.0, 0.0, 49.812]], "sites_fractional": [["Ga", 0.9995, 0.5011, 0.5622], ["Ga", 0.1715, 0.8428, 0.5632], ["Ga", 0.0026, 0.0043, 0.5621], ["Ga", 0.158, 0.3324, 0.5681], ["Ga", 0.3356, 0.6686, 0.5628], ["Ga", 0.3367, 0.1691, 0.5614], ["Ga", 0.4956, 0.495, 0.5611], ["Ga", 0.6742, 0.8324, 0.5652], ["Ga", 0.5016, 0.0036, 0.5631], ["Ga", 0.6638, 0.3335, 0.5642], ["Ga", 0.8368, 0.6658, 0.5598], ["Ga", 0.8319, 0.1679, 0.5637], ["N", 0.1677, 0.6714, 0.5514], ["N", 0.3366, 0.0039, 0.5488], ["N", 0.1701, 0.1731, 0.552], ["N", 0.3301, 0.4995, 0.5505], ["N", 0.5074, 0.8366, 0.5522], ["N", 0.5013, 0.3324, 0.5486], ["N", 0.6653, 0.6648, 0.5504], ["N", 0.8328, 0.0006, 0.5507], ["N", 0.6663, 0.1699, 0.5505], ["N", 0.8311, 0.4963, 0.5501], ["N", 0.0044, 0.8358, 0.5487], ["N", 0.9994, 0.3349, 0.5507], ["Ga", 0.1667, 0.6677, 0.5115], ["Ga", 0.3338, 0.0005, 0.5105], ["Ga", 0.1675, 0.1689, 0.5118], ["Ga", 0.3319, 0.4992, 0.5116], ["Ga", 0.5018, 0.8341, 0.5119], ["Ga", 0.5007, 0.333, 0.5103], ["Ga", 0.6658, 0.6668, 0.5111], ["Ga", 0.8326, 0.9999, 0.5115], ["Ga", 0.6666, 0.1676, 0.5115], ["Ga", 0.8324, 0.4983, 0.5109], ["Ga", 0.0016, 0.8341, 0.5104], ["Ga", 0.0007, 0.3332, 0.5117], ["N", 0.0, 0.5, 0.4983], ["N", 0.1667, 0.8333, 0.4983], ["N", 0.0, 0.0, 0.4983], ["N", 0.1667, 0.3333, 0.4983], ["N", 0.3333, 0.6667, 0.4983], ["N", 0.3333, 0.1667, 0.4983], ["N", 0.5, 0.5, 0.4983], ["N", 0.6667, 0.8333, 0.4983], ["N", 0.5, 0.0, 0.4983], ["N", 0.6667, 0.3333, 0.4983], ["N", 0.8333, 0.6667, 0.4983], ["N", 0.8333, 0.1667, 0.4983], ["Ga", 0.0, 0.5, 0.459], ["Ga", 0.1667, 0.8333, 0.459], ["Ga", 0.0, 0.0, 0.459], ["Ga", 0.1667, 0.3333, 0.459], ["Ga", 0.3333, 0.6667, 0.459], ["Ga", 0.3333, 0.1667, 0.459], ["Ga", 0.5, 0.5, 0.459], ["Ga", 0.6667, 0.8333, 0.459], ["Ga", 0.5, 0.0, 0.459], ["Ga", 0.6667, 0.3333, 0.459], ["Ga", 0.8333, 0.6667, 0.459], ["Ga", 0.8333, 0.1667, 0.459], ["N", 0.1667, 0.6667, 0.4461], ["N", 0.3333, 1.0, 0.4461], ["N", 0.1667, 0.1667, 0.4461], ["N", 0.3333, 0.5, 0.4461], ["N", 0.5, 0.8333, 0.4461], ["N", 0.5, 0.3333, 0.4461], ["N", 0.6667, 0.6667, 0.4461], ["N", 0.8333, 1.0, 0.4461], ["N", 0.6667, 0.1667, 0.4461], ["N", 0.8333, 0.5, 0.4461], ["N", 0.0, 0.8333, 0.4461], ["N", 1.0, 0.3333, 0.4461], ["Ga", 0.1667, 0.6667, 0.4069], ["Ga", 0.3333, 1.0, 0.4069], ["Ga", 0.1667, 0.1667, 0.4069], ["Ga", 0.3333, 0.5, 0.4069], ["Ga", 0.5, 0.8333, 0.4069], ["Ga", 0.5, 0.3333, 0.4069], ["Ga", 0.6667, 0.6667, 0.4069], ["Ga", 0.8333, 1.0, 0.4069], ["Ga", 0.6667, 0.1667, 0.4069], ["Ga", 0.8333, 0.5, 0.4069], ["Ga", 0.0, 0.8333, 0.4069], ["Ga", 1.0, 0.3333, 0.4069], ["N", 0.0, 0.5, 0.394], ["N", 0.1667, 0.8333, 0.394], ["N", 0.0, 0.0, 0.394], ["N", 0.1667, 0.3333, 0.394], ["N", 0.3333, 0.6667, 0.394], ["N", 0.3333, 0.1667, 0.394], ["N", 0.5, 0.5, 0.394], ["N", 0.6667, 0.8333, 0.394], ["N", 0.5, 0.0, 0.394], ["N", 0.6667, 0.3333, 0.394], ["N", 0.8333, 0.6667, 0.394], ["N", 0.8333, 0.1667, 0.394], ["Ga", 0.0, 0.5, 0.3547], ["Ga", 0.1667, 0.8333, 0.3547], ["Ga", 0.0, 0.0, 0.3547], ["Ga", 0.1667, 0.3333, 0.3547], ["Ga", 0.3333, 0.6667, 0.3547], ["Ga", 0.3333, 0.1667, 0.3547], ["Ga", 0.5, 0.5, 0.3547], ["Ga", 0.6667, 0.8333, 0.3547], ["Ga", 0.5, 0.0, 0.3547], ["Ga", 0.6667, 0.3333, 0.3547], ["Ga", 0.8333, 0.6667, 0.3547], ["Ga", 0.8333, 0.1667, 0.3547], ["N", 0.1667, 0.6667, 0.3419], ["N", 0.3333, 1.0, 0.3419], ["N", 0.1667, 0.1667, 0.3419], ["N", 0.3333, 0.5, 0.3419], ["N", 0.5, 0.8333, 0.3419], ["N", 0.5, 0.3333, 0.3419], ["N", 0.6667, 0.6667, 0.3419], ["N", 0.8333, 1.0, 0.3419], ["N", 0.6667, 0.1667, 0.3419], ["N", 0.8333, 0.5, 0.3419], ["N", 0.0, 0.8333, 0.3419], ["N", 1.0, 0.3333, 0.3419], ["H", 0.3333, 1.0, 0.3214], ["H", 0.1667, 0.1667, 0.3214], ["H", 0.3333, 0.5, 0.3214], ["H", 0.5, 0.8333, 0.3214], ["H", 0.6667, 0.6667, 0.3214], ["H", 0.6667, 0.1667, 0.3214], ["H", 0.8333, 0.5, 0.3214], ["H", 0.0, 0.8333, 0.3214], ["H", 1.0, 0.3333, 0.3214], ["Ga", 0.0036, 0.5007, 0.0016], ["Ga", 0.1645, 0.8283, 0.0005], ["Ga", 0.9941, 0.996, 0.0018], ["Ga", 0.1712, 0.3339, 0.0027], ["Ga", 0.3315, 0.6626, 0.9982], ["Ga", 0.331, 0.1614, 0.9992], ["Ga", 0.4981, 0.4986, 0.0008], ["Ga", 0.667, 0.8415, 0.9995], ["Ga", 0.4899, 0.9971, 0.9957], ["Ga", 0.6654, 0.3304, 0.0056], ["Ga", 0.8383, 0.6679, 0.9981], ["Ga", 0.8319, 0.1682, 0.9988], ["N", 0.169, 0.6665, 0.014], ["N", 0.3268, 0.9971, 0.013], ["N", 0.1651, 0.1618, 0.0131], ["N", 0.3365, 0.5008, 0.0145], ["N", 0.4971, 0.8348, 0.0113], ["N", 0.4977, 0.3289, 0.0133], ["N", 0.6694, 0.6693, 0.0102], ["N", 0.8327, 0.006, 0.0141], ["N", 0.6627, 0.1615, 0.0118], ["N", 0.8322, 0.4984, 0.0131], ["N", 0.9989, 0.8305, 0.0134], ["N", 0.0008, 0.3321, 0.0125], ["Ga", 0.1684, 0.6676, 0.0523], ["Ga", 0.3325, 0.9995, 0.0517], ["Ga", 0.1666, 0.1654, 0.0522], ["Ga", 0.334, 0.5014, 0.0526], ["Ga", 0.4987, 0.8336, 0.0507], ["Ga", 0.4981, 0.3323, 0.0527], ["Ga", 0.6678, 0.6679, 0.051], ["Ga", 0.8333, 0.0011, 0.0524], ["Ga", 0.6656, 0.1633, 0.0519], ["Ga", 0.8344, 0.5014, 0.0526], ["Ga", 0.0005, 0.8328, 0.0521], ["Ga", 0.9998, 0.3327, 0.052], ["N", 0.0, 0.5, 0.065], ["N", 0.1667, 0.8333, 0.065], ["N", 0.0, 0.0, 0.065], ["N", 0.1667, 0.3333, 0.065], ["N", 0.3333, 0.6667, 0.065], ["N", 0.3333, 0.1667, 0.065], ["N", 0.5, 0.5, 0.065], ["N", 0.6667, 0.8333, 0.065], ["N", 0.5, 0.0, 0.065], ["N", 0.6667, 0.3333, 0.065], ["N", 0.8333, 0.6667, 0.065], ["N", 0.8333, 0.1667, 0.065], ["Ga", 0.0, 0.5, 0.1043], ["Ga", 0.1667, 0.8333, 0.1043], ["Ga", 0.0, 0.0, 0.1043], ["Ga", 0.1667, 0.3333, 0.1043], ["Ga", 0.3333, 0.6667, 0.1043], ["Ga", 0.3333, 0.1667, 0.1043], ["Ga", 0.5, 0.5, 0.1043], ["Ga", 0.6667, 0.8333, 0.1043], ["Ga", 0.5, 0.0, 0.1043], ["Ga", 0.6667, 0.3333, 0.1043], ["Ga", 0.8333, 0.6667, 0.1043], ["Ga", 0.8333, 0.1667, 0.1043], ["N", 0.1667, 0.6667, 0.1171], ["N", 0.3333, 1.0, 0.1171], ["N", 0.1667, 0.1667, 0.1171], ["N", 0.3333, 0.5, 0.1171], ["N", 0.5, 0.8333, 0.1171], ["N", 0.5, 0.3333, 0.1171], ["N", 0.6667, 0.6667, 0.1171], ["N", 0.8333, 1.0, 0.1171], ["N", 0.6667, 0.1667, 0.1171], ["N", 0.8333, 0.5, 0.1171], ["N", 0.0, 0.8333, 0.1171], ["N", 1.0, 0.3333, 0.1171], ["Ga", 0.1667, 0.6667, 0.1564], ["Ga", 0.3333, 1.0, 0.1564], ["Ga", 0.1667, 0.1667, 0.1564], ["Ga", 0.3333, 0.5, 0.1564], ["Ga", 0.5, 0.8333, 0.1564], ["Ga", 0.5, 0.3333, 0.1564], ["Ga", 0.6667, 0.6667, 0.1564], ["Ga", 0.8333, 1.0, 0.1564], ["Ga", 0.6667, 0.1667, 0.1564], ["Ga", 0.8333, 0.5, 0.1564], ["Ga", 0.0, 0.8333, 0.1564], ["Ga", 1.0, 0.3333, 0.1564], ["N", 0.0, 0.5, 0.1693], ["N", 0.1667, 0.8333, 0.1693], ["N", 0.0, 0.0, 0.1693], ["N", 0.1667, 0.3333, 0.1693], ["N", 0.3333, 0.6667, 0.1693], ["N", 0.3333, 0.1667, 0.1693], ["N", 0.5, 0.5, 0.1693], ["N", 0.6667, 0.8333, 0.1693], ["N", 0.5, 0.0, 0.1693], ["N", 0.6667, 0.3333, 0.1693], ["N", 0.8333, 0.6667, 0.1693], ["N", 0.8333, 0.1667, 0.1693], ["Ga", 0.0, 0.5, 0.2086], ["Ga", 0.1667, 0.8333, 0.2086], ["Ga", 0.0, 0.0, 0.2086], ["Ga", 0.1667, 0.3333, 0.2086], ["Ga", 0.3333, 0.6667, 0.2086], ["Ga", 0.3333, 0.1667, 0.2086], ["Ga", 0.5, 0.5, 0.2086], ["Ga", 0.6667, 0.8333, 0.2086], ["Ga", 0.5, 0.0, 0.2086], ["Ga", 0.6667, 0.3333, 0.2086], ["Ga", 0.8333, 0.6667, 0.2086], ["Ga", 0.8333, 0.1667, 0.2086], ["N", 0.1667, 0.6667, 0.2214], ["N", 0.3333, 1.0, 0.2214], ["N", 0.1667, 0.1667, 0.2214], ["N", 0.3333, 0.5, 0.2214], ["N", 0.5, 0.8333, 0.2214], ["N", 0.5, 0.3333, 0.2214], ["N", 0.6667, 0.6667, 0.2214], ["N", 0.8333, 1.0, 0.2214], ["N", 0.6667, 0.1667, 0.2214], ["N", 0.8333, 0.5, 0.2214], ["N", 0.0, 0.8333, 0.2214], ["N", 1.0, 0.3333, 0.2214], ["H", 0.3333, 1.0, 0.2419], ["H", 0.1667, 0.1667, 0.2419], ["H", 0.3333, 0.5, 0.2419], ["H", 0.5, 0.8333, 0.2419], ["H", 0.6667, 0.6667, 0.2419], ["H", 0.6667, 0.1667, 0.2419], ["H", 0.8333, 0.5, 0.2419], ["H", 0.0, 0.8333, 0.2419], ["H", 1.0, 0.3333, 0.2419], ["Sc", 0.4766, 0.5214, 0.6694], ["O", 0.4805, 0.4049, 0.7048], ["O", 0.322, 0.6273, 0.9032], ["O", 0.4186, 0.8773, 0.691], ["Sc", 0.7285, 0.8435, 0.653], ["O", 0.0978, 0.4407, 0.7233], ["O", 0.4277, 0.2716, 0.7525], ["O", 0.83, 0.2218, 0.9625], ["O", 0.8774, 0.6489, 0.9625], ["O", 0.9227, 0.8379, 0.7333], ["O", 0.3597, 0.132, 0.9028], ["P", 0.8991, 0.1702, 0.6173], ["O", 0.3839, 0.0154, 0.7523], ["O", 0.7886, 0.7261, 0.8173], ["P", 0.3167, 0.751, 0.891], ["O", 0.0329, 0.3405, 0.9291], ["P", 0.5279, 0.8668, 0.6752], ["O", 0.4806, 0.3507, 0.6416], ["P", 0.4947, 0.336, 0.6123], ["O", 0.719, 0.0402, 0.7846], ["O", 0.731, 0.8174, 0.6026], ["O", 0.2314, 0.1864, 0.8644], ["O", 0.1831, 0.0484, 0.7606], ["P", 0.3742, 0.3073, 0.7239], ["O", 0.7711, 0.9385, 0.7253], ["P", 0.0273, 0.9049, 0.897], ["O", 0.949, 0.3144, 0.6346], ["O", 0.5528, 0.7458, 0.6832], ["O", 0.1845, 0.693, 0.8736], ["O", 0.9256, 0.7548, 0.8903], ["P", 0.0805, 0.7067, 0.7005], ["O", 0.9251, 0.6026, 0.7041], ["P", 0.8745, 0.071, 0.7905], ["O", 0.3425, 0.6861, 0.5999], ["O", 0.3183, 0.626, 0.9633], ["P", 0.2261, 0.5512, 0.7084], ["O", 0.1554, 0.7825, 0.7276], ["O", 0.3682, 0.1768, 0.6008], ["O", 0.9592, 0.677, 0.8408], ["P", 0.7304, 0.7674, 0.7927], ["O", 0.3513, 0.0226, 0.6422], ["O", 0.2145, 0.9035, 0.599], ["O", 0.5513, 0.8818, 0.6454], ["P", 0.8232, 0.9255, 0.9476], ["O", 0.2894, 0.4963, 0.6886], ["O", 0.5175, 0.9553, 0.8161], ["Sc", 0.9854, 0.6199, 0.8799], ["O", 0.8794, 0.4085, 0.8786], ["O", 0.8556, 0.8561, 0.6863], ["O", 0.6286, 0.3421, 0.6013], ["P", 0.282, 0.5571, 0.6182], ["O", 0.0138, 0.781, 0.7948], ["P", 0.0121, 0.6537, 0.952], ["O", 0.4726, 0.4441, 0.9654], ["O", 0.318, 0.8495, 0.9127], ["Sc", 0.2371, 0.5005, 0.934], ["O", 0.1561, 0.5567, 0.6349], ["Sc", 0.0426, 0.2472, 0.732], ["O", 0.0121, 0.9318, 0.8327], ["P", 0.8717, 0.8161, 0.608], ["O", 0.3877, 0.0864, 0.8546], ["O", 0.4788, 0.8388, 0.7707], ["O", 0.4764, 0.0176, 0.5991], ["O", 0.9425, 0.9475, 0.9669], ["Sc", 0.0266, 0.1068, 0.8548], ["O", 0.3143, 0.1427, 0.7162], ["P", 0.3248, 0.1076, 0.7472], ["O", 0.9213, 0.5242, 0.6465], ["O", 0.0224, 0.0764, 0.712], ["O", 0.3302, 0.6566, 0.7283], ["O", 0.2123, 0.4255, 0.6014], ["P", 0.957, 0.7847, 0.8231], ["O", 0.2559, 0.3273, 0.7321], ["P", 0.8928, 0.2191, 0.9352], ["O", 0.7013, 0.1627, 0.8657], ["O", 0.0189, 0.5299, 0.9654], ["O", 0.1634, 0.631, 0.6912], ["O", 0.9699, 0.9977, 0.8874], ["O", 0.8612, 0.0585, 0.6379], ["O", 0.603, 0.0219, 0.7307], ["O", 0.9148, 0.1118, 0.8189], ["O", 0.4671, 0.4394, 0.5966], ["P", 0.5732, 0.9081, 0.7937], ["O", 0.445, 0.8379, 0.8728], ["P", 0.2914, 0.0975, 0.8753], ["O", 0.8568, 0.9205, 0.784], ["O", 0.7765, 0.1535, 0.5997], ["P", 0.9013, 0.9286, 0.7132], ["O", 0.892, 0.0785, 0.9334], ["O", 0.3232, 0.3651, 0.9245], ["O", 0.6771, 0.6701, 0.7705], ["P", 0.3501, 0.0116, 0.6133], ["O", 0.7825, 0.8168, 0.9275], ["Sc", 0.4027, 0.8593, 0.7329], ["O", 0.6999, 0.9138, 0.9651], ["O", 0.6762, 0.6294, 0.6603], ["P", 0.9933, 0.472, 0.6285], ["P", 0.7271, 0.0481, 0.7147], ["O", 0.9674, 0.1698, 0.7694], ["O", 0.1412, 0.7954, 0.963], ["P", 0.3337, 0.3292, 0.953], ["Sc", 0.3017, 0.9882, 0.9349], ["O", 0.8568, 0.6804, 0.5966], ["O", 0.2066, 0.3325, 0.9666], ["O", 0.8504, 0.192, 0.7158], ["O", 0.0873, 0.8013, 0.6781], ["O", 0.7917, 0.2107, 0.9119], ["O", 0.0948, 0.9397, 0.9243], ["O", 0.4426, 0.0229, 0.9629], ["O", 0.387, 0.5646, 0.6379], ["O", 0.1596, 0.9425, 0.877], ["O", 0.6829, 0.0037, 0.6847], ["O", 0.9727, 0.4863, 0.5989], ["Sc", 0.0594, 0.8386, 0.7574], ["Sc", 0.5164, 0.0137, 0.8542], ["O", 0.8939, 0.8171, 0.638], ["O", 0.9514, 0.2263, 0.8722], ["O", 0.0102, 0.19, 0.5967], ["O", 0.318, 0.1845, 0.961], ["Sc", 0.8709, 0.664, 0.6675], ["P", 0.8373, 0.2562, 0.8804], ["O", 0.0211, 0.6348, 0.9226], ["O", 0.994, 0.9477, 0.5968], ["O", 0.6239, 0.8073, 0.8064]]}, "definitions": "The barrier for holes is the channel's valence edge less the insulator's, and that for electrons is the insulator's conduction edge less the channel's. By our own rule, the glass's valence edge passes over one filled level for every 20 anions, which in oxides usually puts it 0.2 to 0.7 eV under the highest, and with nitrogen can put it further. Its conduction edge passes over up to as many empty levels that are spread over fewer than ten atoms.", "run_times": ["r²SCAN and HSE06 on the channel's crystal (4 atoms): 11 s on 16 vCPUs (Intel Xeon).", "melt, quench and vibrations of the glass with PET-MAD, 6 runs (109 atoms): 4,209 to 4,578 s each on 4 vCPUs (AMD EPYC).", "r²SCAN relaxation of the glass in the DFT code, 5 runs (109 atoms): 296 to 672 s each on 16 vCPUs (AMD EPYC, Intel Xeon).", "levels of the glass in the DFT code, once with HSE06 and twice with dielectric-dependent PBE0, 5 runs (109 atoms): 243 to 1,082 s each on 16 vCPUs (AMD EPYC, Intel Xeon).", "r²SCAN relaxation of the glass in the DFT code, with no result: 1,463 s on 16 vCPUs (AMD EPYC).", "melt and quench of the insulator on the channel with PET-MAD, 10 runs (292 atoms): 1,144 to 2,740 s each on 16 vCPUs (AMD EPYC).", "r²SCAN relaxation of the stack in the DFT code, 10 runs (382 atoms): 506 to 1,544 s each on 16 vCPUs (Intel Xeon)."]}